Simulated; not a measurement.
{"formula": "IrF4", "space_group": "Fdd2", "property": "phonon spectrum", "method": {"name": "harmonic phonons by finite displacements in r²SCAN", "program": "The DFT code for the forces and phonopy 4.13 for the interpolation, with our own scripts for the force constants and sums", "known_error": "In our tests of r²SCAN on magnetic insulators, mostly with a U, the highest optical frequency at Γ, without any longitudinal shift, was typically 1% from the measured one and at worst 35% (17 crystals), and the entropy, which lacks the spins' part, up to 22% too low (4)."}, "notes": ["The force constants are from frozen waves at 5 distinct wavevectors, on a superlattice that is at least 10 Å across.", "The LO–TO splitting is from Born charges and ε∞ found by perturbation theory with PBEsol+U, on the crystal as relaxed in PBEsol+U, with a U of 2.5 eV on Ir, so the longitudinal modes and the highest frequency are less sure than the rest.", "The optical frequencies at Γ are without the shift of the longitudinal modes.", "The sums over the modes are given whether or not the crystal survives to each temperature, and leave out anharmonicity, thermal expansion and the spins' part.", "An instability between the calculated wavevectors could be missed, as could a weak one to a uniform strain.", "The Debye temperature is that of a Debye spectrum with the same mean frequency, and can lie far from the usual one, which rests on the sound waves.", "The dispersion's lines are in the reciprocal axes of the conventional cell, and run from Γ up to the wave that doubles the primitive cell. A point with * is interpolated, which is least sure for the lowest branches, and can make a real mode imaginary. At ζ = 0 the longitudinal modes have their shift for that direction.", "Wavevectors q are in the reciprocal axes of the conventional cell.", "The values leave out spin–orbit coupling.", "The remaining notes are on the crystal's structure and ground state.", "The ground state's two gaps alone don't show whether spin–orbit coupling has inverted the bands.", "With spin–orbit coupling a gap in r²SCAN is usually too narrow, unless the bands are inverted, so it needn't be nearer the real one than the gap without.", "The magnetic orders were compared without spin–orbit coupling, which is strong on Ir, and can change which is lowest.", "r²SCAN can choose the wrong magnetic order, or give one to a crystal that really has none."], "caution": "The crystal's structure or ground state is in some doubt; see the notes after the results.", "structure": {"cell": {"a": 9.235, "b": 9.684, "c": 5.727}, "sites": [["Ir", "8a", 0, 0, 0], ["F", "16b", 0.1246, 0.1688, 0.9963], ["F", "16b", 0.1232, 0.4196, 0.7175]], "relaxed_in": "r²SCAN", "starting_structure": "a calculated one from the Materials Project"}, "values": {"has_imaginary_modes": false, "highest_frequency_cm-1": 703, "optical_frequencies_at_gamma_cm-1": [114, 119, 127, 136, 139, 160, 188, 193, 201, 213, 230, 248, 252, 264, 280, 372, 392, 395, 406, 512, 518, 554, 564, 652, 666, 670, 683], "highest_longitudinal_frequency_at_gamma_cm-1": 703, "frequencies_at_zone_boundary_cm-1": {"q = (1/2, 1/2, 1/2)": [40, 45, 95, 100, 106, 124, 129, 144, 166, 178, 201, 211, 216, 226, 239, 251, 262, 277, 378, 392, 397, 408, 515, 531, 552, 562, 658, 668, 668, 687], "q = (1, 0, 0)": [43, 43, 93, 93, 113, 113, 119, 119, 173, 173, 190, 190, 229, 229, 251, 251, 271, 271, 382, 382, 405, 405, 528, 528, 551, 551, 665, 665, 680, 680], "q = (0, 1, 0)": [52, 52, 100, 100, 111, 111, 146, 146, 180, 180, 205, 205, 229, 229, 244, 244, 257, 257, 388, 388, 394, 394, 530, 530, 553, 553, 660, 660, 676, 676], "q = (0, 0, 1)": [68, 68, 95, 95, 111, 111, 140, 140, 153, 153, 205, 205, 218, 218, 245, 245, 271, 271, 384, 384, 403, 403, 515, 515, 563, 563, 669, 669, 674, 674]}, "dispersion_cm-1": {"(ζ, 0, 0)": {"ζ = 0": [0, 0, 0, 114, 119, 127, 139, 140, 160, 188, 193, 201, 213, 230, 248, 252, 264, 280, 372, 392, 395, 406, 518, 554, 556, 564, 652, 666, 683, 692], "ζ = 1/2*": [23, 38, 63, 100, 105, 119, 135, 151, 153, 170, 200, 208, 212, 227, 251, 257, 264, 275, 375, 391, 397, 407, 520, 543, 550, 562, 655, 671, 678, 687], "ζ = 1": [43, 43, 93, 93, 113, 113, 119, 119, 173, 173, 190, 190, 229, 229, 251, 251, 271, 271, 382, 382, 405, 405, 528, 528, 551, 551, 665, 665, 680, 680]}, "(0, ζ, 0)": {"ζ = 0": [0, 0, 0, 114, 119, 127, 136, 139, 162, 188, 193, 203, 213, 230, 248, 252, 264, 280, 371, 392, 395, 406, 512, 554, 564, 570, 652, 670, 678, 683], "ζ = 1/2*": [28, 41, 63, 109, 111, 133, 136, 143, 173, 185, 189, 206, 221, 227, 249, 252, 256, 271, 377, 392, 395, 401, 516, 549, 551, 566, 654, 671, 671, 682], "ζ = 1": [52, 52, 100, 100, 111, 111, 146, 146, 180, 180, 205, 205, 229, 229, 244, 244, 257, 257, 388, 388, 394, 394, 530, 530, 553, 553, 660, 660, 676, 676]}, "(0, 0, ζ)": {"ζ = 0": [0, 0, 0, 114, 120, 127, 136, 139, 160, 193, 194, 201, 213, 230, 248, 252, 264, 280, 371, 392, 395, 414, 512, 518, 554, 578, 652, 666, 670, 703], "ζ = 1/2*": [37, 46, 53, 113, 123, 124, 128, 146, 170, 173, 187, 201, 224, 230, 232, 258, 259, 280, 376, 390, 399, 411, 512, 519, 559, 570, 658, 666, 671, 691], "ζ = 1": [68, 68, 95, 95, 111, 111, 140, 140, 153, 153, 205, 205, 218, 218, 245, 245, 271, 271, 384, 384, 403, 403, 515, 515, 563, 563, 669, 669, 674, 674]}}, "density_of_states": {"bin_width_cm-1": 40, "percent_of_modes": [2, 6, 10, 10, 9, 11, 12, 0, 0, 9, 4, 0, 3, 8, 3, 0, 11, 3]}, "mean_frequency_cm-1": 314, "mean_frequency_by_element_cm-1": {"Ir": 186, "F": 346}, "debye_temperature_of_the_mean_frequency_K": 602, "widest_gap_cm-1": 98, "branch_groups": [{"branches": 18, "range_cm-1": [0, 282], "kinetic_energy_percent": {"F": 72, "Ir": 28}}, {"branches": 4, "range_cm-1": [371, 414], "kinetic_energy_percent": {"F": 91}}, {"branches": 4, "range_cm-1": [512, 578], "kinetic_energy_percent": {"F": 94}}, {"branches": 4, "range_cm-1": [652, 703], "kinetic_energy_percent": {"F": 91}}], "zero_point_energy_meV_per_atom": 58.4, "vibrational_free_energy_meV_per_atom": {"50 K": 58, "100 K": 55, "200 K": 43, "298 K": 22, "600 K": -78, "1000 K": -268}, "vibrational_entropy_J_per_K_mol_atoms": {"50 K": 2.5, "100 K": 7.3, "200 K": 16.5, "298 K": 23.8, "600 K": 39.2, "1000 K": 51.4}, "isochoric_heat_capacity_J_per_K_mol_atoms": {"50 K": 4.3, "100 K": 9.9, "200 K": 16.6, "298 K": 20.0, "600 K": 23.4, "1000 K": 24.4}, "isochoric_specific_heat_at_298_K_J_per_g_K": 0.372, "mean_on_site_force_constant_N_per_m": {"Ir": 733, "F": 177}, "rms_displacement_along_one_axis_at_298_K_Å": {"Ir": 0.093, "F": 0.127}, "rms_displacement_along_one_axis_at_0_K_Å": {"Ir": 0.031, "F": 0.063}, "rms_displacement_by_axis_at_298_K_Å": {"Ir": {"a": 0.086, "b": 0.082, "c": 0.108}, "F": {"a": 0.126, "b": 0.122, "c": 0.132}}}, "ground_state": {"method": "r²SCAN", "program": "dft", "energy_above_hull_meV_per_atom": 0, "magnetic_order": "ferromagnetic"}, "notes_on_the_results": {"notes": ["The zone's boundary is listed only where a wave doubles the cell. The softest mode there has 68% of its kinetic energy on Ir and 32% on F. F moves furthest.", "The forces are those of its calculated ferromagnetic order at 0 K.", "The remaining notes are on the crystal's structure and ground state.", "Without a U, the gap in r²SCAN of a compound with moments on an open d shell can be several times too narrow."]}, "run_times": {"this_property": ["r²SCAN single point, 72 runs (spin-polarised): from 21 s (10 atoms, 504 k-points) to 2.4 min (20 atoms, 252 k-points) on 16 vCPUs, summing to 72 min.", "PBEsol+U single point, 6 runs (10 atoms, spin-polarised): from 5 s (45 k-points, light settings) to 22 s (360 k-points) on 4 vCPUs (AMD EPYC), summing to 63 s.", "PBEsol+U search for the lowest filling of the orbitals, 2 runs (10 atoms, 3×3×3 k-mesh, spin-polarised, light settings): 3 to 19 s each on 4 vCPUs (AMD EPYC).", "PBEsol+U relaxation (10 atoms, 189 k-points, spin-polarised, 6 steps): 12 s on 16 vCPUs (AMD EPYC).", "PBEsol+U single point with band energies (10 atoms, 288 k-points, bands at 162 k-points, spin-polarised): 14 s on 16 vCPUs (AMD EPYC).", "PBEsol+U single point with band energies, 2 runs (10 atoms, 288 k-points, spin-polarised): 16 s (bands at 15 k-points) and 18 s (bands at 19 k-points) on 4 vCPUs (AMD EPYC).", "PBEsol+U DFPT permittivity and Born charges with their ground state (10 atoms, 192 k-points, 384-point k-mesh for the field's response in a reduced basis, 1,728-point k-mesh for the sum of the electric susceptibility, spin-polarised): 4.2 min on 16 vCPUs (AMD EPYC).", "phonopy, phonon spectrum and thermal properties from given force constants (10 atoms): 3 s on 4 vCPUs (AMD EPYC).", "phonopy, phonon density of states from given force constants (10 atoms): 3 s on 4 vCPUs (AMD EPYC).", "phonopy, phonon dispersion from given force constants (10 atoms): 1 s on 4 vCPUs (AMD EPYC).", "Together these used 20 vCPU-hours."]}}